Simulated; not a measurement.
{"material": "Cu(111) on Si₃N₄(0001) (β-silicon nitride structure)", "family": "metal films on covalent crystals", "design": {"metal": "Cu(111)", "substrate": "Si3N4(0001)"}, "interface": "Cu(111) on Si₃N₄(0001) (β-silicon nitride structure)", "metal_structure": "fcc", "model": "A clean film on a clean face, at 0 K. It is strained to a common cell with at least six of its atoms to a layer, and never to a smaller one or a multiple of that, even where the two lattices match, so it usually meets the face at many different sites. The work of adhesion is the work to part them, or twice the metal's surface energy if that is less. The contact angle follows from it by the Young–Dupré equation.", "method": "r²SCAN+rVV10 with PAW at 450 eV, in the DFT code. The learned potential PET-MAD searched for the face's reconstruction and the film's placing, and DFT relaxed the lowest that it found, with the ceramic's lower half held and the film's outer layers rigid. There is no dipole correction. Each material's crystal and surface energy, and an insulator's band edges, were calculated once beforehand, and aren't among this design's timed runs.", "check_against_measurements": {"summary": "This method failed its check. The work of adhesion was compared with published wetting, mostly read at second hand. Nearly all is of liquid drops, whose works were divided by 0.78, the median ratio of the liquids' measured tensions to the calculated surface energies. On 27 pairs, changes were 0.65 J/m² off, where 0.45 was allowed and predicting none gives 0.61, and the values were 0.7 J/m² too high on average, perhaps because the measured faces were oxidised. Changes of metal on one crystal were 0.44 off, against 0.70, and changes of crystal 0.92, against 0.36. The angle was not scored, and the height and the barrier are unchecked. Only six of the listed crystals were compared, and no film of Sb, Bi or a compound.", "properties": {}}, "work_of_adhesion_J_per_m2": 1.67, "work_to_part_J_per_m2": 1.67, "work_to_part_before_sides_relax_J_per_m2": 2.69, "work_to_part_by_PET_MAD_J_per_m2": 1.32, "given_back_as_sides_relax_J_per_m2": {"film": 0.14, "ceramic": 0.88}, "contact_angle_degrees": 96, "metal_surface_energy_J_per_m2": 1.85, "ceramic_surface_energy_mean_of_both_faces_J_per_m2": 3.14, "first_layer_above_highest_ceramic_atom_angstrom": 1.57, "first_layer_to_nearest_ceramic_atom": {"Cu–Si": {"least_angstrom": 2.25, "mean_angstrom": 2.68, "film_atoms": 9, "film_atoms_near_the_least": 5, "near_means_within_angstrom": 0.35}, "Cu–N": {"least_angstrom": 2.05, "mean_angstrom": 2.44, "film_atoms": 9, "film_atoms_near_the_least": 6, "near_means_within_angstrom": 0.35}}, "in_the_top_angstrom_of_a_cell_of_the_bare_face": "4 N and 3 Si", "area_angstrom2": 50.0, "film_principal_strains": [0.0055, 0.0055], "angle_as_laid_between_film_shortest_in_plane_bond_and_face_shortest_repeat_degrees": 0.0, "k_mesh": [4, 4, 1], "electron_barrier_with_HSE06_edges_eV": 3.94, "ceramic_HSE06_gap_on_its_mesh_eV": 5.77, "barrier_range_over_the_middle_atoms_eV": 0.77, "barrier_definition": "The bulk's HSE06 conduction edge, lined up on the electrostatic potential at the slab's middle atoms, less the slab's r²SCAN+rVV10 Fermi level. The range is the span of those atoms' line-ups. That span is between single sites of a thin, relaxed slab, and isn't the mean's error. In 173 test designs the innermost atoms alone moved the mean by at most about 0.25 eV.", "bulk_HSE06_and_r2SCAN_edges_seconds_on_16_CPUs": 40, "structure_relaxed_by_PET_MAD": {"cell_angstrom": [[7.595, 0.0, 0.0], [-3.798, 6.578, 0.0], [0.0, 0.0, 26.974]], "elements": ["Si", "Si", "Si", "N", "N", "N", "N", "Si", "Si", "Si", "N", "N", "N", "N", "Si", "Si", "Si", "N", "N", "N", "N", "Si", "Si", "Si", "N", "N", "N", "N", "Si", "Si", "Si", "N", "N", "N", "N", "Si", "Si", "Si", "N", "N", "N", "N", "Cu", "Cu", "Cu", "Cu", "Cu", "Cu", "Cu", "Cu", "Cu", "Cu", "Cu", "Cu", "Cu", "Cu", "Cu", "Cu", "Cu", "Cu", "Cu", "Cu", "Cu", "Cu", "Cu", "Cu", "Cu", "Cu", "Cu", "Cu", "Cu", "Cu", "Cu", "Cu", "Cu", "Cu", "Cu", "Cu"], "positions_angstrom": [[-2.221, 4.94, 6.086], [-0.219, 2.885, 6.134], [3.218, 6.413, 6.392], [1.299, 0.071, 6.286], [6.45, 1.471, 6.015], [3.501, 4.756, 5.941], [-0.791, 4.268, 5.5], [5.332, 1.457, 7.413], [3.554, 3.791, 7.425], [2.172, 1.129, 7.339], [1.731, 6.329, 7.454], [-2.39, 4.229, 7.655], [1.021, 2.484, 7.339], [3.681, 2.038, 7.194], [-1.591, 5.059, 8.875], [0.212, 2.671, 8.875], [1.379, 5.426, 8.875], [2.391, 0.204, 8.875], [6.223, 1.969, 8.875], [2.779, 4.405, 8.875], [0.0, 4.385, 8.875], [5.361, 1.47, 10.261], [3.633, 3.91, 10.33], [2.434, 1.198, 10.334], [1.439, 6.317, 10.386], [-2.394, 4.672, 10.38], [1.037, 2.213, 10.315], [3.812, 2.196, 10.22], [-1.52, 5.174, 11.781], [0.159, 2.709, 11.733], [1.5, 5.414, 11.918], [2.432, 0.33, 11.807], [6.17, 2.121, 11.556], [2.808, 4.215, 11.848], [0.041, 4.423, 11.982], [5.932, 1.493, 13.118], [3.793, 4.028, 13.31], [1.492, 0.458, 13.293], [1.737, 6.424, 13.294], [-2.595, 5.277, 13.164], [0.301, 1.762, 13.238], [4.742, 2.596, 13.734], [4.776, 5.101, 15.368], [7.266, 0.65, 15.466], [9.83, 5.012, 14.972], [5.954, 2.851, 15.38], [12.303, 0.528, 15.259], [7.293, 4.965, 15.378], [11.008, 2.814, 15.298], [9.85, 0.625, 15.442], [8.517, 2.764, 15.108], [6.019, 5.722, 17.414], [8.553, 1.371, 17.406], [3.456, 5.716, 17.363], [7.274, 3.507, 17.327], [5.98, 1.353, 17.389], [8.555, 5.739, 17.339], [4.719, 3.567, 17.406], [11.097, 1.364, 17.378], [9.763, 3.553, 17.234], [11.069, -0.108, 19.418], [9.803, 2.084, 19.418], [8.537, -0.108, 19.418], [8.537, 4.277, 19.418], [7.272, 2.084, 19.418], [6.006, -0.108, 19.418], [6.006, 4.277, 19.418], [4.74, 2.084, 19.418], [3.474, 4.277, 19.418], [4.74, 5.008, 21.474], [7.272, 0.623, 21.474], [9.803, 5.008, 21.474], [6.006, 2.815, 21.474], [12.335, 0.623, 21.474], [7.272, 5.008, 21.474], [11.069, 2.815, 21.474], [9.803, 0.623, 21.474], [8.537, 2.815, 21.474]]}, "structure_relaxed_by_DFT": {"cell_angstrom": [[7.595, 0.0, 0.0], [-3.798, 6.578, 0.0], [0.0, 0.0, 26.974]], "elements": ["Si", "Si", "Si", "N", "N", "N", "N", "Si", "Si", "Si", "N", "N", "N", "N", "Si", "Si", "Si", "N", "N", "N", "N", "Si", "Si", "Si", "N", "N", "N", "N", "Si", "Si", "Si", "N", "N", "N", "N", "Si", "Si", "Si", "N", "N", "N", "N", "Cu", "Cu", "Cu", "Cu", "Cu", "Cu", "Cu", "Cu", "Cu", "Cu", "Cu", "Cu", "Cu", "Cu", "Cu", "Cu", "Cu", "Cu", "Cu", "Cu", "Cu", "Cu", "Cu", "Cu", "Cu", "Cu", "Cu", "Cu", "Cu", "Cu", "Cu", "Cu", "Cu", "Cu", "Cu", "Cu"], "positions_angstrom": [[-2.221, 4.94, 6.086], [-0.219, 2.885, 6.134], [3.218, 6.413, 6.392], [1.299, 0.071, 6.286], [6.45, 1.471, 6.015], [3.501, 4.756, 5.941], [-0.791, 4.268, 5.5], [5.332, 1.457, 7.413], [3.554, 3.791, 7.425], [2.172, 1.129, 7.339], [1.731, 6.329, 7.454], [-2.39, 4.229, 7.655], [1.021, 2.484, 7.339], [3.681, 2.038, 7.194], [-1.591, 5.059, 8.875], [0.212, 2.671, 8.875], [1.379, 5.426, 8.875], [2.391, 0.204, 8.875], [6.223, 1.969, 8.875], [2.779, 4.405, 8.875], [0.0, 4.385, 8.875], [5.357, 1.483, 10.262], [3.626, 3.917, 10.327], [2.433, 1.199, 10.335], [1.43, 6.329, 10.378], [-2.399, 4.669, 10.377], [1.038, 2.214, 10.314], [3.807, 2.201, 10.223], [-1.528, 5.172, 11.778], [0.16, 2.718, 11.727], [1.485, 5.432, 11.914], [2.436, 0.325, 11.803], [6.169, 2.139, 11.55], [2.797, 4.243, 11.837], [0.038, 4.432, 11.982], [5.945, 1.518, 13.116], [3.774, 4.05, 13.31], [1.512, 0.464, 13.311], [1.718, 6.457, 13.273], [-2.602, 5.281, 13.156], [0.32, 1.767, 13.209], [4.727, 2.61, 13.71], [4.79, 5.075, 15.36], [7.25, 0.619, 15.436], [9.849, 4.965, 15.026], [5.946, 2.817, 15.345], [12.305, 0.472, 15.208], [7.284, 4.937, 15.35], [11.005, 2.756, 15.27], [9.847, 0.598, 15.436], [8.485, 2.75, 15.107], [6.02, 5.704, 17.394], [8.548, 1.353, 17.376], [3.462, 5.703, 17.343], [7.271, 3.494, 17.304], [5.977, 1.327, 17.35], [8.556, 5.711, 17.313], [4.72, 3.542, 17.367], [11.103, 1.341, 17.356], [9.775, 3.526, 17.232], [11.076, -0.129, 19.383], [9.81, 2.063, 19.383], [8.544, -0.129, 19.383], [8.544, 4.256, 19.383], [7.279, 2.063, 19.383], [6.013, -0.129, 19.383], [6.013, 4.256, 19.383], [4.747, 2.063, 19.383], [3.481, 4.256, 19.383], [4.747, 4.987, 21.439], [7.279, 0.602, 21.439], [9.81, 4.987, 21.439], [6.013, 2.794, 21.439], [12.342, 0.602, 21.439], [7.279, 4.987, 21.439], [11.076, 2.794, 21.439], [9.81, 0.602, 21.439], [8.544, 2.794, 21.439]]}, "notes_on_the_results": {"warnings": ["Relaxed from where they part, the two sides would give 1.78 J/m². The work to part is less, since a side lies lower when it's relaxed as it was first made."]}, "run_times": ["search of a film's placings with PET-MAD (78 atoms): 61 s on 16 vCPUs (AMD EPYC).", "r²SCAN+rVV10 relaxation of a slab, 5 runs (36 to 78 atoms): 36 to 526 s each on 16 vCPUs (AMD EPYC, Intel Xeon).", "r²SCAN+rVV10 levels of a slab (78 atoms): 58 s on 16 vCPUs (AMD EPYC)."]}